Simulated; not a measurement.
{"material": "amorphous Si₂₉Ag₈S₆₃", "nominal_atomic_percent": {"Ag": 8.0, "S": 63.0, "Si": 29.0}, "how_its_cells_were_made": "The learned potential PET-MAD-S 1.6 cooled 6 melts of about 100 atoms (starting temperature 1700 to 2000 K) at 19 to 22 K/ps, under 1 GPa and with its pressure corrected to DFT's, to 45% of their starting temperature, and then to 300 K in a few ps. VASP, in r²SCAN+rVV10 without spin, then relaxed each glass's atoms and volume at 0 K. The melts were cooled under a load, which was chosen to bring six trial glasses near their measured densities. So fast a quench leaves more disorder than a real glass has, and the composition may really crystallise or unmix.", "cell": "Number 5 of 6. One cell's values scatter about the glass's.", "atoms_in_the_cell": {"Ag": 8, "S": 63, "Si": 29}, "structure": {"method": "A learned potential's quench, last relaxed in r²SCAN+rVV10 by our DFT code.", "cubic_cell_side_angstrom": 13.396, "positions_angstrom": {"Ag": [[0.19, 6.79, 4.27], [10.77, 3.89, 3.99], [5.55, 10.02, 12.41], [7.46, 2.13, 1.12], [12.47, 6.88, 1.37], [7.75, 0.45, 10.16], [9.7, 3.75, 12.92], [6.63, 3.73, 7.48]], "S": [[9.09, 6.36, 10.25], [11.09, 2.08, 6.35], [11.31, 0.53, 1.09], [11.34, 7.63, 7.55], [6.99, 11.62, 11.06], [1.09, 13.34, 4.43], [12.57, 4.46, 8.79], [0.32, 11.13, 0.98], [7.01, 6.01, 2.38], [5.71, 5.35, 9.23], [12.21, 5.14, 5.48], [9.47, 9.7, 5.75], [8.88, 2.75, 3.07], [6.62, 5.72, 12.49], [2.49, 4.09, 6.75], [12.47, 8.68, 3.16], [4.24, 12.97, 2.57], [5.4, 4.6, 5.43], [9.76, 12.68, 6.49], [7.3, 11.9, 4.06], [10.45, 11.83, 11.87], [12.96, 2.96, 12.11], [11.52, 8.38, 10.94], [2.28, 12.1, 8.65], [7.68, 1.56, 7.91], [4.97, 2.59, 0.73], [0.54, 4.91, 2.09], [8.48, 8.88, 12.54], [4.25, 1.11, 5.85], [6.09, 2.6, 10.77], [10.39, 6.05, 0.13], [3.05, 3.11, 3.37], [8.04, 12.33, 1.03], [6.23, 8.55, 4.53], [1.11, 8.74, 9.03], [8.87, 9.04, 2.35], [5.51, 8.95, 9.77], [2.5, 9.03, 2.05], [0.54, 1.58, 8.84], [10.82, 11.5, 3.18], [1.61, 1.4, 1.01], [2.84, 6.64, 4.23], [7.85, 2.13, 4.79], [3.55, 5.66, 0.85], [2.89, 10.25, 11.94], [4.29, 13.27, 12.58], [0.73, 7.98, 12.63], [9.3, 4.74, 7.51], [6.53, 11.08, 7.26], [0.24, 10.13, 6.21], [7.44, 7.53, 7.46], [9.13, 9.84, 9.22], [5.49, 8.54, 1.06], [9.21, 6.56, 4.71], [3.81, 7.51, 7.15], [3.44, 11.21, 5.19], [10.52, 2.18, 9.75], [2.75, 2.65, 11.26], [3.16, 6.79, 10.72], [10.64, 0.16, 3.01], [12.46, 11.69, 9.06], [8.73, 1.52, 12.41], [0.61, 13.04, 11.75]], "Si": [[4.56, 7.1, 9.12], [1.64, 9.65, 0.23], [7.1, 9.4, 8.4], [10.87, 3.39, 8.02], [3.22, 13.21, 4.46], [9.05, 1.3, 6.36], [12.56, 2.73, 10.03], [8.06, 8.14, 5.52], [10.54, 6.04, 6.32], [5.58, 6.35, 0.83], [1.34, 11.2, 4.72], [0.61, 13.04, 9.64], [9.92, 7.35, 11.98], [8.77, 11.17, 2.69], [9.64, 13.24, 13.31], [10.25, 7.86, 9.34], [3.79, 3.13, 5.33], [8.77, 10.61, 11.34], [8.21, 11.37, 5.91], [5.09, 4.64, 11.28], [6.96, 8.14, 2.57], [4.61, 1.95, 12.07], [1.97, 8.56, 10.98], [3.68, 0.86, 0.99], [0.74, 10.7, 8.22], [1.24, 1.61, 12.32], [2.49, 5.12, 2.67], [3.64, 5.72, 6.01], [0.68, 9.95, 2.78]]}}, "density": {"method": "The volume that VASP's r²SCAN+rVV10 gave after the learned potential's quench.", "known_error": "It was about 4% under the measured density in 32 chalcogenide glasses and films.", "g_per_cm3": 2.55}, "thermal_conductivity": {"method": "Calculated by the harmonic theory of Allen and Feldman, in r²SCAN+rVV10 without spin, by our plane-wave PAW DFT code. That relaxed the cell's atoms again at its volume, to 0.003 eV/Å, and found its force constants by perturbation theory, at 420 eV and Γ. They were interpolated to 4×4×4 wavevectors, with the long-ranged forces of the Born charges. A mode's diffusivity sums its couplings to the others by the heat flux, and we gave that sum's delta function a Gaussian's standard deviation of 0.75 meV, which is four spacings of the lower half of the modes. The modes have Bose–Einstein statistics, and the structure is frozen at every temperature. Anharmonicity, the long free paths of sound waves, any electrons' heat and a film's interfaces are left out.", "known_error": "It usually reads low, and it failed its check on changes. For about 35 chalcogenide glasses and films at room temperature, it gave a median of about 0.75 of the measured value, and 0.6 to 1.15 for eight in ten. Most bulk selenides read about 0.7, as did Ge₂Sb₂Te₅, the best-measured film, while one laboratory's films and two Te-rich glasses mostly read high. It followed the changes among bulk Ge–Ga–Se glasses, but among like tellurides it did worse than assuming none. Other temperatures are unchecked, and many such glasses soften or crystallise below 600 K.", "at_300_k_w_per_m_k": 0.285, "along_x_y_and_z_at_300_k_w_per_m_k": [0.167, 0.299, 0.388], "by_temperature_w_per_m_k": {"100 K": 0.203, "150 K": 0.239, "200 K": 0.261, "250 K": 0.275, "300 K": 0.285, "400 K": 0.296, "500 K": 0.302, "600 K": 0.305}}, "dielectric_response": {"method": "Perturbation theory in r²SCAN+rVV10 by our DFT code, on one shifted k-point, with the ions' part from the harmonic modes at Γ. One soft mode can dominate that part in a cell.", "known_error": "These weren't checked against measurements, and defect levels in a quenched cell's gap can inflate them. In 99 chalcogenide cells the electronic constant was a median 6% above that of a method in VASP, and the static one 9%.", "electronic_dielectric_constant": 4.79, "static_dielectric_constant": 7.23, "mean_born_charges_e": {"Ag": 0.99, "S": -1.3, "Si": 2.56}}, "run_times": ["r²SCAN+rVV10 relaxation, perturbation theory with a field and Allen–Feldman sums in our DFT code (100 atoms): 633 s on 16 vCPUs (AMD EPYC)."]}